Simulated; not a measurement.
{"material": "amorphous SiO₂/largely crystalline HfO₂ with an oxide layer of 75% Na and 25% Ga", "family": "dipole layers between amorphous silica and largely crystalline hafnia", "design": {"dopant": "Ga", "codopant": "Na", "share": 75}, "added_cations_1e14_per_cm2": {"Ga": 1.81, "Na": 5.44}, "method": "Learned potentials made this structure. NEP89 quenched the two films, and PET-MAD relaxed them, and then, with every mass set to 25 u, melted the middle of the stack at 5000 K, held it at 3200 K for 4.5 ps, cooled it to 1400 K in 9 ps and then to 100 K, and relaxed it. r²SCAN at 500 eV (PAW, Γ point, dipole correction) then relaxed it for up to 12 steps, towards 0.12 eV/Å. Atoms tagged 0 stayed where the potentials put them, and those tagged 2 moved as one body. The undoped stacks' and crystalline oxides' values were calculated beforehand in the DFT code, with the same PAW files. A threshold shift is the vacuum step of a blank, which is the same stack with a layer of HfO₂, less this stack's.", "check_against_measurements": "This method missed its check: for six elements, differences between mean shifts were 0.32 V off, where 0.25 was allowed and predicting no change gives 0.44. That supports a large change's direction, and not its size. The other quantities are unchecked. No measured shift was compared for Ga. No measured shift was compared for Na.", "limits": "There is no silicon channel, gate metal or fixed charge, and the layer was put at the interface by hand. The potentials have no explicit long-range electrostatics. PET-MAD's energies favour large dipoles more than r²SCAN's do, so it probably exaggerates differences between layers. The slab's free faces can set its gap. The melt's height is fixed by an assumed volume for each oxide, which the added thickness mostly repeats.", "note": "This is one small glass. Its step scatters from glass to glass by 0.6 to 1.2 V, depending on the layer, so only the mean of many is a prediction. A state's shares are as the DFT code divides it among the atoms, and another division would give other shares.", "zero_of_the_shifts": "The blank only adds HfO₂ to HfO₂, which should shift nothing, yet its vacuum step lies 0.26 ± 0.05 V from that of the stack with no layer, for an unknown cause. So the zero of these shifts is unsure by about that much, and those from the blank were mostly more negative than the measured ones.", "threshold_shift_of_all_cells_V": {"mean": -1.174, "standard_error": 0.081, "cells": 125, "mean_from_the_stack_with_no_layer": -0.91}, "r2SCAN": {"vacuum_step_hafnia_less_silica_eV": -2.458, "slab_gap_eV": 2.999, "highest_filled_state_shares": {"Si": 0.04, "O": 0.93, "Hf": 0.01, "Na": 0.02, "Ga": 0.0}, "lowest_empty_state_shares": {"Si": 0.0, "O": 0.41, "Hf": 0.59, "Na": 0.0, "Ga": 0.01}, "threshold_shift_V": 0.526, "largest_force_left_eV_per_angstrom": 0.117, "dopants": {"Ga": {"effective_coordination_number": 5.05, "oxygen_bond_angstrom": 1.956, "share_of_its_oxygens_on_Si": 0.2, "share_of_its_oxygens_on_Hf": 0.9}, "Na": {"effective_coordination_number": 4.41, "oxygen_bond_angstrom": 2.371, "share_of_its_oxygens_on_Si": 0.68, "share_of_its_oxygens_on_Hf": 0.58}}, "Si_O_Si_bridges": 42, "oxygens_on_one_Si": 12, "O_O_bonds": 0}, "structure_from_the_learned_potentials": {"cell_angstrom": [10.5, 10.5, 28.0], "elements": "Si O O O O Si Si O O O Si O Si O O Si Si O Si Si O O O O O O O Si O O Si O O O O O O O Si O Si Si O O Si O Si O O O O Si O O O O Si O O O Si O O Si O O Si O O Si Si Si O Hf Hf O O O O O O O O Hf O Hf O O O O O Hf O Hf O Hf O O O O O Hf Hf O O Hf Hf O O O O O Hf Hf O O O O Hf Hf O O O O Hf Hf O O O O Hf Hf O O Hf Hf O Hf Hf O O O Hf O Na Na Ga Na O O Ga O O O Na Na Na O", "tags": "00000101101101110010101010110010110000110110010101101101111000011010010022122212111111222121212112212111221211122211112212211211122222211221221111111111111111", "positions_angstrom": [[2.89, 8.423, 5.909], [7.888, 6.806, 6.257], [8.286, 2.009, 7.235], [9.665, 8.575, 5.761], [4.387, 8.602, 5.333], [10.152, 3.019, 14.477], [6.776, 9.222, 8.79], [4.104, 3.391, 9.933], [10.24, 3.956, 13.145], [8.072, 8.752, 7.926], [9.363, 0.765, 12.652], [10.356, 4.876, 10.676], [1.938, 3.24, 6.976], [7.275, 0.019, 9.635], [7.205, 5.546, 13.51], [9.373, 5.986, 10.014], [1.843, 8.073, 8.45], [3.144, 2.26, 6.496], [7.9, 6.532, 12.416], [1.388, 6.0, 6.451], [6.065, 2.03, 10.686], [4.971, 0.527, 5.744], [1.289, 8.452, 12.412], [1.742, 9.541, 5.551], [7.984, 5.966, 10.888], [8.966, 5.626, 8.445], [10.147, 7.408, 10.271], [3.886, 0.017, 15.973], [0.643, 9.047, 7.909], [0.4, 2.81, 6.672], [0.487, 0.89, 10.163], [2.182, 4.626, 6.213], [4.438, 7.685, 11.936], [4.448, 0.89, 17.336], [7.006, 9.18, 5.498], [5.868, 2.868, 6.188], [1.496, 6.551, 7.982], [10.315, 5.756, 6.153], [0.811, 8.379, 10.891], [6.194, 8.166, 9.865], [8.16, 8.385, 6.332], [6.727, 0.609, 11.048], [7.815, 0.883, 12.184], [10.125, 0.452, 6.281], [8.85, 5.644, 6.822], [2.056, 1.426, 10.134], [0.329, 9.528, 6.371], [2.155, 8.103, 10.0], [4.987, 1.571, 8.247], [10.239, 1.494, 11.468], [1.593, 5.764, 12.781], [9.874, 1.693, 7.253], [0.338, 9.863, 10.386], [5.643, 10.031, 11.621], [2.157, 7.042, 5.473], [7.06, 7.938, 12.358], [5.742, 8.355, 11.441], [1.951, 3.695, 11.337], [9.604, 9.758, 13.102], [5.635, 9.435, 7.663], [4.702, 1.822, 6.655], [6.578, 3.609, 8.549], [3.113, 8.473, 7.526], [0.756, 4.654, 12.025], [9.621, 1.586, 14.01], [1.97, 3.516, 8.561], [2.507, 3.006, 9.996], [10.328, 1.296, 8.738], [8.047, 4.34, 6.358], [5.462, 2.687, 9.347], [7.188, 3.207, 7.08], [5.518, 9.542, 6.05], [3.436, 2.265, 20.839], [10.436, 0.794, 22.232], [1.591, 7.535, 17.153], [6.932, 2.264, 20.843], [5.181, 4.752, 22.609], [5.187, 7.193, 22.66], [6.944, 9.042, 17.037], [5.188, 10.001, 22.605], [1.098, 3.095, 15.186], [8.871, 7.922, 15.251], [2.521, 0.775, 15.594], [8.903, 2.358, 17.389], [3.262, 3.468, 17.343], [10.41, 8.148, 13.928], [10.433, 4.792, 20.652], [10.43, 7.516, 20.847], [10.441, 10.043, 20.648], [8.58, 6.252, 18.772], [1.688, 9.998, 22.603], [6.87, 5.105, 18.452], [3.433, 4.793, 20.653], [1.734, 2.126, 16.85], [10.434, 2.267, 20.846], [7.066, 10.333, 18.561], [1.806, 8.768, 18.983], [3.434, 7.513, 20.849], [8.682, 4.752, 22.607], [8.624, 8.945, 18.987], [6.938, 7.512, 20.84], [10.286, 5.133, 18.574], [5.839, 5.468, 14.978], [5.243, 6.313, 18.755], [1.688, 1.94, 22.655], [3.437, 0.794, 22.23], [3.563, 5.113, 18.483], [8.68, 7.196, 22.667], [1.688, 5.836, 18.763], [5.148, 9.186, 18.96], [8.49, 3.726, 18.861], [3.44, 10.038, 20.648], [6.934, 6.046, 22.236], [8.682, 3.382, 21.134], [6.056, 4.119, 16.645], [10.384, 1.086, 16.873], [9.419, 6.756, 12.921], [8.857, 0.904, 18.877], [6.933, 0.796, 22.234], [8.684, 8.632, 21.131], [4.83, 10.215, 14.766], [1.682, 4.748, 22.608], [8.688, 10.005, 22.6], [5.247, 3.641, 19.029], [8.678, 7.734, 17.219], [1.683, 8.629, 21.131], [10.393, 6.306, 16.938], [1.907, 0.818, 18.526], [3.432, 6.512, 17.022], [5.182, 1.945, 22.662], [5.183, 3.384, 21.134], [5.187, 8.63, 21.133], [1.678, 7.19, 22.661], [6.934, 10.042, 20.651], [10.429, 6.044, 22.237], [5.227, 7.749, 17.181], [10.476, 8.858, 17.197], [1.685, 3.382, 21.132], [3.431, 6.044, 22.239], [6.997, 6.434, 16.86], [8.682, 1.945, 22.661], [6.935, 4.79, 20.652], [0.078, 10.306, 18.519], [6.94, 1.614, 17.468], [9.097, 5.584, 14.91], [2.253, 4.964, 14.825], [5.247, 2.599, 17.413], [3.591, 10.12, 12.765], [4.302, 4.946, 14.097], [3.493, 9.14, 16.901], [3.335, 10.036, 18.698], [1.458, 7.696, 15.182], [5.258, 7.358, 15.24], [9.054, 3.461, 15.626], [6.826, 9.116, 14.492], [3.762, 5.434, 11.873], [3.265, 7.332, 13.787], [0.352, 3.352, 17.956]]}, "structure_after_r2SCAN": {"cell_angstrom": [10.5, 10.5, 28.0], "elements": "Si O O O O Si Si O O O Si O Si O O Si Si O Si Si O O O O O O O Si O O Si O O O O O O O Si O Si Si O O Si O Si O O O O Si O O O O Si O O O Si O O Si O O Si O O Si Si Si O Hf Hf O O O O O O O O Hf O Hf O O O O O Hf O Hf O Hf O O O O O Hf Hf O O Hf Hf O O O O O Hf Hf O O O O Hf Hf O O O O Hf Hf O O O O Hf Hf O O Hf Hf O Hf Hf O O O Hf O Na Na Ga Na O O Ga O O O Na Na Na O", "tags": "00000101101101110010101010110010110000110110010101101101111000011010010022122212111111222121212112212111221211122211112212211211122222211221221111111111111111", "positions_angstrom": [[2.89, 8.423, 5.909], [7.888, 6.806, 6.257], [8.286, 2.009, 7.235], [9.665, 8.575, 5.761], [4.387, 8.602, 5.333], [10.053, 3.162, 14.416], [6.776, 9.222, 8.79], [4.101, 3.415, 9.921], [10.19, 4.078, 13.084], [8.072, 8.752, 7.926], [9.312, 0.89, 12.61], [10.391, 4.928, 10.622], [1.938, 3.24, 6.976], [7.263, 0.021, 9.637], [7.222, 5.624, 13.471], [9.383, 6.016, 9.988], [1.843, 8.073, 8.45], [3.144, 2.26, 6.496], [7.92, 6.6, 12.38], [1.388, 6.0, 6.451], [6.025, 2.037, 10.676], [4.971, 0.527, 5.744], [1.258, 8.468, 12.404], [1.742, 9.541, 5.551], [8.007, 5.994, 10.872], [8.966, 5.626, 8.445], [10.125, 7.454, 10.239], [3.718, 0.142, 15.849], [0.643, 9.047, 7.909], [0.4, 2.81, 6.672], [0.484, 0.933, 10.157], [2.182, 4.626, 6.213], [4.442, 7.664, 11.907], [4.244, 1.064, 17.194], [7.006, 9.18, 5.498], [5.868, 2.868, 6.188], [1.496, 6.551, 7.982], [10.315, 5.756, 6.153], [0.792, 8.411, 10.883], [6.189, 8.153, 9.845], [8.16, 8.385, 6.332], [6.684, 0.618, 11.03], [7.756, 0.916, 12.17], [10.125, 0.452, 6.281], [8.85, 5.644, 6.822], [2.06, 1.431, 10.139], [0.329, 9.528, 6.371], [2.144, 8.121, 10.003], [4.987, 1.571, 8.247], [10.196, 1.582, 11.422], [1.641, 5.788, 12.712], [9.874, 1.693, 7.253], [0.337, 9.882, 10.415], [5.603, 10.032, 11.591], [2.157, 7.042, 5.473], [7.07, 7.998, 12.316], [5.739, 8.364, 11.406], [1.938, 3.692, 11.323], [9.625, 9.905, 13.065], [5.635, 9.435, 7.663], [4.702, 1.822, 6.655], [6.578, 3.609, 8.549], [3.113, 8.473, 7.526], [0.775, 4.702, 11.981], [9.503, 1.734, 13.957], [1.97, 3.516, 8.561], [2.506, 3.007, 9.989], [10.328, 1.296, 8.738], [8.047, 4.34, 6.358], [5.451, 2.699, 9.333], [7.188, 3.207, 7.08], [5.518, 9.542, 6.05], [3.277, 2.404, 20.724], [10.277, 0.934, 22.117], [1.434, 7.626, 17.07], [6.773, 2.404, 20.728], [5.022, 4.891, 22.493], [5.028, 7.332, 22.544], [6.792, 9.171, 16.918], [5.029, 10.141, 22.49], [0.984, 3.226, 15.147], [8.731, 8.047, 15.156], [2.322, 0.848, 15.482], [8.767, 2.467, 17.29], [3.124, 3.616, 17.218], [10.342, 8.293, 13.901], [10.274, 4.932, 20.536], [10.271, 7.655, 20.731], [10.282, 10.183, 20.532], [8.439, 6.376, 18.684], [1.53, 10.138, 22.487], [6.731, 5.237, 18.348], [3.274, 4.932, 20.538], [1.626, 2.226, 16.766], [10.275, 2.406, 20.73], [6.914, 10.45, 18.446], [1.66, 8.887, 18.876], [3.275, 7.653, 20.734], [8.523, 4.891, 22.492], [8.469, 9.076, 18.872], [6.779, 7.651, 20.725], [10.135, 5.234, 18.456], [5.802, 5.566, 14.872], [5.104, 6.443, 18.638], [1.529, 2.08, 22.54], [3.278, 0.934, 22.115], [3.42, 5.247, 18.373], [8.521, 7.336, 22.551], [1.536, 5.94, 18.648], [4.996, 9.332, 18.848], [8.351, 3.853, 18.749], [3.281, 10.178, 20.533], [6.775, 6.185, 22.12], [8.523, 3.521, 21.019], [5.939, 4.247, 16.562], [10.248, 1.201, 16.773], [9.431, 6.859, 12.888], [8.706, 1.023, 18.766], [6.774, 0.936, 22.119], [8.525, 8.771, 21.016], [4.686, 10.337, 14.664], [1.523, 4.888, 22.492], [8.529, 10.144, 22.484], [5.095, 3.76, 18.918], [8.524, 7.854, 17.11], [1.524, 8.769, 21.016], [10.234, 6.412, 16.834], [1.762, 0.929, 18.44], [3.286, 6.638, 16.926], [5.023, 2.084, 22.546], [5.024, 3.524, 21.018], [5.028, 8.769, 21.017], [1.519, 7.33, 22.546], [6.776, 10.181, 20.535], [10.27, 6.184, 22.122], [5.074, 7.866, 17.039], [10.334, 8.97, 17.089], [1.526, 3.522, 21.016], [3.272, 6.183, 22.123], [6.868, 6.556, 16.754], [8.523, 2.084, 22.546], [6.776, 4.929, 20.537], [-0.075, 10.425, 18.4], [6.782, 1.736, 17.373], [9.086, 5.719, 14.86], [2.284, 4.968, 14.751], [5.106, 2.73, 17.292], [3.519, 10.04, 12.637], [4.314, 4.94, 13.993], [3.364, 9.272, 16.798], [3.181, 10.148, 18.58], [1.376, 7.79, 15.124], [5.123, 7.435, 15.126], [8.947, 3.61, 15.559], [6.695, 9.252, 14.382], [3.802, 5.4, 11.766], [3.112, 7.318, 13.64], [0.224, 3.428, 17.902]]}, "run_times": ["melt and quench of 2 cells with the learned potential PET-MAD, 64 runs (158 atoms): 2,685 to 6,241 s each on 4 vCPUs (AMD EPYC, Intel Xeon).", "r²SCAN relaxation, 125 runs (158 atoms): 138 to 780 s each on 16 vCPUs (AMD EPYC, Intel Xeon).", "HSE06 single point, 4 runs (158 atoms): 514 to 1,085 s each on 16 vCPUs (AMD EPYC, Intel Xeon)."]}